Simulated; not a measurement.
{"formula": "La2MgTiO6", "space_group": "P2_1/c", "property": "point defect", "of": {"defect": "Al on Mg's site"}, "method": {"name": "HSE06 supercell at one k-point, with the atoms held where r²SCAN left them after a search in PBEsol, and corrected for its size", "program": "VASP 6.6.1, with our DFT code for the band gap and the permittivities, and pydefect 0.10.1 for the correction", "known_error": "Twenty donors' levels were 0.13 eV from measured ones on average, but the eight deeper than 0.1 eV were 0.3 off and the worst 1.2."}, "notes": ["Charges from +1 to −1 were calculated, in a supercell of 80 atoms whose images lie 11.1 Å apart. There, at one mean-value k-point, away from Γ, VASP relaxed ten defect structures with PBEsol, and then, with r²SCAN, the best at each charge that the defect held. A relaxation stops, often at its first step in the second functional, once it is predicted to gain under 4 meV more in the first or 8 meV in the second, and that gain is counted. One that runs out of steps may have up to 50 meV left. The size correction (after Kumagai and Oba) uses a static permittivity of 30 to 33 by axis.", "The remaining notes are on the crystal's structure and ground state.", "In a wide-gap oxide of Ti, V, Nb, Ta, Mo or W, the gap in r²SCAN is typically 0 to 15% below the measured edge of absorption, by our tests."], "caution": "Some of these results are doubtful; see the notes after them.", "structure": {"cell": {"a": 5.559, "b": 5.587, "c": 9.624, "beta": 125.19}, "sites": [["La", "4e", 0.2562, 0.032, 0.7495], ["Mg", "2a", 0, 0, 0], ["Ti", "2d", 0.5, 0, 0.5], ["O", "4e", 0.1795, 0.0172, 0.257], ["O", "4e", 0.2635, 0.7087, 0.0404], ["O", "4e", 0.3341, 0.2212, 0.0421]], "relaxed_in": "r²SCAN", "starting_structure": "a measured one from the Crystallography Open Database"}, "values": {"stable_charges": null, "transition_levels": null}, "ground_state": {"method": "r²SCAN", "program": "our DFT code", "energy_above_hull_meV_per_atom": 0, "magnetic_order": "none"}, "notes_on_the_results": {"notes": ["VASP then ran HSE06 on three of the defect's structures and on the perfect cell, with the atoms held. Those are the states that were stable in r²SCAN or might become so, and the hybrid hasn't tested any other charge. The valence-band top is the perfect cell's highest level, moved by r²SCAN's step from its k-point to the true top, and the gap of 4.9 eV is HSE06's by our DFT code.", "Its levels in HSE06 aren't settled, since not every run finished soundly.", "Counting from the valence-band top, the study from r²SCAN's energies, in the same gap, has (+1/0) at 4.19 eV. That study's energy at a charge of 0 isn't plain r²SCAN's, whose self-interaction tends to spread a carrier. The trapped electron's energy is taken from its orbital, as calculated in the same structure without that carrier.", "These further numbers aren't settled. By HSE06's own states, at +1 and 0, (+1/0) lies 0.75 eV below the conduction-band bottom."]}, "run_times": {"this_property": ["Our DFT code, r²SCAN single point (20 atoms, 36 k-points): 18 s on 4 vCPUs (AMD EPYC).", "Our DFT code, HSE06 single point with band energies (20 atoms, 24 k-points, bands at 3 k-points): 62 s on 16 vCPUs (AMD EPYC).", "Our DFT code, r²SCAN single point with band energies (20 atoms, 72 k-points, bands at 4 k-points): 31 s on 4 vCPUs (AMD EPYC).", "Our DFT code, r²SCAN DFPT Γ-point phonons, permittivity and Born charges with their ground state (20 atoms, 36 k-points, further k-points of its own for the field's response): 52 s on 16 vCPUs (AMD EPYC).", "pydefect, finite-size charge corrections, 15 runs: 2 to 3 s each on 4 vCPUs (AMD EPYC), summing to 41 s.", "Its runs, timed or not, include those on the perfect crystal, and the semilocal search for the defect's structures."]}}